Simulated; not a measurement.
{"formula": "La2Co5Si4", "space_group": "Fmmm", "property": "orbital make-up of the electronic states", "method": {"name": "r²SCAN, with Löwdin's projections of the states", "program": "our DFT code", "known_error": "In our tests on 61 crystals, our DFT code and VASP agreed within 0.05 eV on a centre and 1 point on a share nine times in ten, but another choice of orbitals often changes a share by 10 to 60% of itself, and typically moves a centre by 0.1 eV, or by 0.3 for an early metal's d and 0.7 for a metal's p."}, "notes": ["Our DFT code projects the states on free atoms' orbitals, made orthogonal by Löwdin's method, and our own script averages over energy, so counts and shares are approximate.", "A shell's centre is the mean energy of the middle 80% of its filled states, over all its element's atoms, and its marks are the means around their 10% and 90% points. Its count includes its share of the bonds, so a formally empty shell has one too.", "Energies are from the Fermi level, and states are counted down to −12 eV, or −17 for La 5d and Si 3p. A shell may have gaps between its marks, so its centre is a mean and needn't be a level. Weight in a distant band can pull a mark far out, and the centre too.", "Densities of states are of both spins, and are converged to about 5%, except beside narrow peaks and in dips. Those at the Fermi level are averaged over about 0.1 eV, so beside a steep edge they take in its tail.", "The rest of the states lies in shells that aren't named, such as most elements' outer s, or in no orbital, as between the atoms. Most metals' empty p shells aren't projected on, so their neighbours' counts and shares take in part of that weight.", "The d shell of La is wide enough to take in part of the neighbours' states, so its weight in the filled states and at the Fermi level can be too high.", "The f shell of La is empty in the free atom, so its count is mixed in from other states, and its weight in the filled states and at the Fermi level depends much on the projection.", "The remaining notes are on the crystal's structure and ground state.", "r²SCAN puts the magnetic metals Cr, Fe and Co too low in energy beside many of their compounds, so one that has been made can seem unstable, most of all where that element is among its competing phases.", "r²SCAN can give a metal moments that are too large, or that the real one lacks, and can choose the wrong order."], "values": {"filled_shells": {"La 5d": {"electrons_per_atom": 2.3, "centre_eV": -2.65, "lower_mark_eV": -7.7, "upper_mark_eV": -0.5}, "La 4f": {"electrons_per_atom": 0.2, "centre_eV": -1.76, "lower_mark_eV": -4.9, "upper_mark_eV": -0.4}, "Co 3d": {"electrons_per_atom": 8.0, "centre_eV": -2.05, "lower_mark_eV": -3.9, "upper_mark_eV": -0.8}, "Si 3p": {"electrons_per_atom": 3.0, "centre_eV": -3.63, "lower_mark_eV": -6.5, "upper_mark_eV": -1.3}}, "states_at_the_fermi_level_per_eV_per_atom": 0.48, "mean_states_per_eV_per_atom_in_ranges_from_the_fermi_level": {"−1.5 to 0 eV": 1.06, "−0.3 to 0 eV": 0.45, "0 to 0.3 eV": 0.49, "0 to 1.5 eV": 0.54}, "shares_at_the_fermi_level_percent": {"Co 3d": 42, "La 5d": 22, "Si 3p": 20, "La 4f": 3, "the rest": 13}, "states_at_the_fermi_level_per_eV_per_atom_of_its_element": {"La 5d": 0.59, "La 4f": 0.075, "Co 3d": 0.45, "Si 3p": 0.27}}, "structure": {"cell": {"a": 5.645, "b": 9.94, "c": 12.281}, "sites": [["La", "8i", 0, 0, 0.3652], ["Co", "4a", 0, 0, 0], ["Co", "8e", 0.25, 0.25, 0], ["Co", "8f", 0.25, 0.25, 0.25], ["Si", "16m", 0, 0.157, 0.1298]], "relaxed_in": "r²SCAN", "starting_structure": "a calculated one from the Alexandria database"}, "ground_state": {"method": "r²SCAN", "program": "our DFT code", "energy_above_hull_meV_per_atom": 63, "magnetic_order": "ferromagnetic"}, "notes_on_the_results": {"notes": ["Within 1.5 eV of the Fermi level the density of states, per eV and atom and averaged over about 0.1 eV, is highest (2.02) at the lower end of that range. Within 1.5 eV of the Fermi level it is lowest (0.37) at +0.55 eV."]}, "run_times": {"this_property": ["Our DFT code, r²SCAN single point with density of states (11 atoms, 8×8×8 k-mesh, 15×15×15 k-mesh for the density of states, spin-polarised): 1.7 min on 16 vCPUs (AMD EPYC)."]}}